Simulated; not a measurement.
{"formula": "CsB3O5", "space_group": "P2_12_12_1", "property": "relaxed structure and ground state", "method": {"name": "SCAN", "program": "VASP 6.6.1", "in_general": "The crystal is relaxed with density functional theory in VASP, a plane-wave PAW code, using SCAN, a meta-GGA functional, with spin. DFT starts from a learned potential's guess (PET-MAD or PET-OMat) where that lies near the starting structure, and from the starting structure too where the guess goes far. A few collinear magnetic orders are tried wherever a moment survives, and the relaxation keeps the starting symmetry unless such an order lowers it. All this is at 0 K, for perfectly ordered crystals, without zero-point energy, spin–orbit coupling, a Hubbard U or long-range dispersion forces. VASP gives the energies, forces and stresses, and our own optimiser moves the atoms and the cell, with the stress corrected for the finite cutoff."}, "values": {"volume_Å3_per_atom": 13.45, "density_g_per_cm3": 3.37, "formation_energy_eV_per_atom": -2.619, "band_gap_eV": 6.07, "least_direct_gap_eV": 6.07, "magnetic_order": "none"}, "structure": {"cell": {"a": 6.235, "b": 8.497, "c": 9.139}, "sites": [["Cs", "4a", 0.0191, 0.2424, 0.1313], ["B", "4a", 0.0294, 0.9246, 0.8064], ["B", "4a", 0.0752, 0.1476, 0.6466], ["B", "4a", 0.235, 0.629, 0.0305], ["O", "4a", 0.0356, 0.7708, 0.7686], ["O", "4a", 0.0821, 0.5637, 0.9454], ["O", "4a", 0.1248, 0.4781, 0.5955], ["O", "4a", 0.1681, 0.0297, 0.7447], ["O", "4a", 0.2494, 0.2149, 0.5586]], "relaxed_in": "SCAN", "starting_structure": "a measured one from the Crystallography Open Database", "before_relaxation": {"space_group": "P2_12_12_1", "cell": {"a": 6.213, "b": 8.521, "c": 9.17}, "sites": [["Cs", "4a", 0.0196, 0.2412, 0.1293], ["B", "4a", 0.0288, 0.9247, 0.8051], ["B", "4a", 0.0755, 0.149, 0.6477], ["B", "4a", 0.2342, 0.629, 0.0306], ["O", "4a", 0.0376, 0.772, 0.7672], ["O", "4a", 0.0857, 0.5656, 0.9435], ["O", "4a", 0.127, 0.4786, 0.5974], ["O", "4a", 0.1679, 0.0306, 0.7449], ["O", "4a", 0.248, 0.2147, 0.5589]]}}, "measured": ["Measured at an unlisted temperature: a = 6.213 Å, b = 8.521 Å and c = 9.170 Å (Krogh-Moe, Acta Crystallographica B, 1974; COD 2105428). The relaxed volume is 0.3% smaller. In the measured cell, the relaxed fractional coordinates put every atom within 0.04 Å of its measured place."], "notes_on_the_results": {"notes": ["Relaxed CsB₃O₅: space group P2_12_12_1, 36 atoms in the primitive cell, 13.45 Å³ per atom, 3.37 g/cm³", "Neighbours: Cs has 10 O at 3.05 to 3.83 Å [2 more O at 3.97 to 4.08 Å]. B1 and B3 have 3 O at 1.35 to 1.39 Å. B2 has 4 O (1 at 1.46, 2 at 1.47 and 1 at 1.48 Å). O1 has 2 B at 1.35 and 1.47 Å (123° apart) and 3 Cs (1 at 3.05 and 2 at 3.68 Å). O2 has 2 B at 1.35 and 1.48 Å (127° apart) and 2 Cs at 3.24 and 3.83 Å. O3 and O4 have 2 B at 1.37 to 1.46 Å (117 to 120° apart) and 2 Cs at 3.13 to 3.27 Å. O5 has 2 B at 1.35 and 1.47 Å (123° apart) and 1 Cs at 3.32 Å. The shortest Cs–B distance is 3.54 Å and Cs–Cs 3.94 Å.", "Formation energy: −2.619 eV per atom, from bcc Cs (space group Im-3m), α-rhombohedral B (space group R-3m) and O₂ molecules.", "Magnetism: no moments survive from a start with parallel spins.", "Band gap (SCAN): 6.07 eV, direct, at Γ."]}, "run_times": {"this_calculation": ["The learned potential PET-MAD, first guess at the structure, which DFT may not use (36 atoms): 16 s on 4 vCPUs (Intel Xeon).", "VASP, SCAN single point (36 atoms, 12 k-points, spin-polarised, light settings): 10 min on 4 vCPUs (Intel Xeon).", "VASP, SCAN single point (36 atoms, 54 k-points): 5.6 min on 16 vCPUs (Intel Xeon).", "The learned potential PET-OMat, finite-difference Hessian to precondition DFT's relaxation (36 atoms): 14 s on 4 vCPUs (Intel Xeon).", "VASP, SCAN relaxation (36 atoms, 12 k-points, 8 steps): 12 min on 16 vCPUs (Intel Xeon).", "VASP, SCAN single point with band energies (36 atoms, 24 k-points, bands at 61 k-points): 16 min on 16 vCPUs (Intel Xeon).", "Together these used 9.8 vCPU-hours."]}}